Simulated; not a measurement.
{"formula": "Ca3WN4", "space_group": "Pmn2_1", "property": "Bader charges", "method": {"name": "r²SCAN, with Bader's analysis of the density", "program": "our DFT code", "known_error": "In our tests on over 100 crystals, our DFT code's and VASP's mean charges of an element differed by 0.01 e in the median, and by about 0.3 e at most, in perchlorates, where our DFT code's match a calculation with all the electrons."}, "notes": ["Sites are numbered by element in the order of the structure's list, and are given only where an element's atoms differ by 0.05 e or more.", "A Bader charge is not an oxidation state: in a salt it's usually smaller, and in an alloy it also counts how the atoms share the space.", "Our own script averages the atoms' charges, and gives any maximum of the density on a bond between two like atoms of a non-metal or metalloid to those atoms.", "The values leave out spin–orbit coupling.", "The remaining notes are on the crystal's structure and ground state.", "The gap in r²SCAN is typically 20 to 30% too narrow, by our tests."], "structure": {"cell": {"a": 7.631, "b": 6.594, "c": 5.235}, "sites": [["Ca", "2a", 0, 0.152, 0], ["Ca", "4b", 0.2438, 0.3277, 0.4998], ["W", "2a", 0, 0.8243, 0.459], ["N", "2a", 0, 0.1048, 0.5358], ["N", "2a", 0, 0.8208, 0.1086], ["N", "4b", 0.2115, 0.6875, 0.54]], "relaxed_in": "r²SCAN", "starting_structure": "a calculated one from the Open Quantum Materials Database"}, "values": {"mean_charges_e": {"Ca": 1.48, "W": 2.39, "N": -1.71}, "charges_of_unlike_sites_e": {"N1": -1.74, "N2": -1.61, "N3": -1.75}, "mean_basin_volumes_Å3": {"Ca": 13.3, "W": 12.8, "N": 19.7}}, "ground_state": {"method": "r²SCAN", "program": "our DFT code", "energy_above_hull_meV_per_atom": 0, "magnetic_order": "none"}, "run_times": {"this_property": ["Our DFT code, r²SCAN single point with Bader charges (16 atoms, 144 k-points): 39 s on 4 vCPUs (AMD EPYC)."]}}